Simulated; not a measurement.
{"material": "Pd₃Sn with Ag on 6 of 15 Pd sites and Pb on 1 of 5 Sn sites", "family": "alloyed compounds of solder joints and wire bonds", "design": {"compound": "Pd3Sn", "pad_additive": "Ag", "pad_percent": 40, "solder_additive": "Pb", "solder_percent": 20}, "formula": "Pd9Ag6Sn4Pb", "started_from": "a measured structure of the plain compound (Shelton et al., The Canadian Mineralogist 19, 599, 1981; Crystallography Open Database 9004160)", "space_group_of_that_start": "Pm-3m", "method": "r²SCAN, at 0 K, with the cell and atoms relaxed and without spin–orbit coupling", "check_against_measurements": {"summary": "For plain compounds the change of volume passed its check against diffraction, where differences between two missed by 1.6 percentage points (root mean square, 106 crystals), or 2.1 for those of Fe and Co (19). So did an additive's effect on it in alloys without Fe or Co, missing by 0.8 in 10 series. The heat was compared with calorimetry on 52 crystals, and on 11 additions, whose effects it missed by 3.7 kJ for each mole of atoms, against a bar of 2.5, and the energy above rivals is unchecked.", "properties": {"change of volume": {"bar": "missed, with an error in an additive's effect of 1.01 percentage points in alloys with Fe or Co, the only ones that missed, against a bar of 1 and 1.7 for predicting no change", "least_change_taken_as_resolved": "2.2 percentage points"}, "heat of reaction": {"bar": "missed, with an error in a change of 11 kJ for each mole of atoms, against a bar of 8 and 27 for predicting no change", "least_change_taken_as_resolved": "11.1 kJ/mol of atoms"}}}, "warnings": "The compound is in the lowest of the ordered structures that were tried, which isn't always the one that is known, and it may form only when hot or under pressure. Most measured compounds of Cu, Ni, Fe and Co give out more heat than is calculated, so a positive heat needn't mean that one doesn't form. The rivals are the elements and a list of binary compounds, calculated in the same way, with no solid solutions or ternary compounds. Phonons aren't tested.", "volume_change_on_forming_from_the_solid_elements_percent": -8.85, "heat_of_formation_kJ_per_mole_of_atoms": -28.53, "energy_above_its_rivals_kJ_per_mole_of_atoms": 7.59, "rivals_lowest_mixture_by_shares_of_the_atoms": {"Ag": 0.3, "Pd2Sn": 0.525, "Pd3Sn": 0.1, "PdPb2": 0.075}, "largest_move_of_an_atom_on_relaxing_angstrom": 0.36, "largest_strain_of_the_cells_shape_percent": 15.8, "passes_the_test_of_stability": false, "test_of_stability": "On relaxing, no atom moves by over 0.6 Å and the cell's shape strains by at most 12%. The crystal also lies at most 5 kJ for each mole of atoms above its rivals, or, if the compound without additives already lies above its own rivals, at most 5 kJ more than that.", "volume_cubic_angstrom_per_atom": 17.294, "density_g_per_cm3": 10.98, "structure_before_relaxing": {"cell_angstrom": [[5.8074, 0.0, 0.0], [0.0, 7.1126, 0.0], [-2.9037, -2.3709, 8.3822]], "symbols": ["Ag", "Ag", "Pd", "Pb", "Ag", "Pd", "Pd", "Sn", "Ag", "Pd", "Pd", "Sn", "Ag", "Pd", "Pd", "Sn", "Ag", "Pd", "Pd", "Sn"], "fractional_positions": [[0.1, 0.9, 0.7], [0.2, 0.3, 0.9], [0.5, 0.0, 0.0], [0.0, 0.0, 0.0], [0.9, 0.1, 0.3], [0.0, 0.5, 0.5], [0.3, 0.2, 0.6], [0.8, 0.2, 0.6], [0.7, 0.3, 0.9], [0.8, 0.7, 0.1], [0.1, 0.4, 0.2], [0.6, 0.4, 0.2], [0.5, 0.5, 0.5], [0.6, 0.9, 0.7], [0.9, 0.6, 0.8], [0.4, 0.6, 0.8], [0.3, 0.7, 0.1], [0.4, 0.1, 0.3], [0.7, 0.8, 0.4], [0.2, 0.8, 0.4]]}, "structure_after_relaxing": {"cell_angstrom": [[5.5812, -0.6109, -0.3405], [-0.7421, 7.1976, -0.4795], [-3.0322, -2.6601, 9.1139]], "symbols": ["Ag", "Ag", "Pd", "Pb", "Ag", "Pd", "Pd", "Sn", "Ag", "Pd", "Pd", "Sn", "Ag", "Pd", "Pd", "Sn", "Ag", "Pd", "Pd", "Sn"], "fractional_positions": [[0.05456, 0.89724, 0.69548], [0.2439, 0.31718, 0.9084], [0.47686, -0.00098, -0.01134], [-0.0137, -0.00743, 0.00233], [0.8925, 0.09406, 0.29369], [0.02368, 0.50321, 0.5053], [0.29101, 0.2053, 0.6047], [0.79223, 0.19384, 0.59355], [0.73133, 0.29486, 0.90335], [0.76705, 0.67309, 0.09582], [0.13947, 0.41751, 0.21664], [0.62848, 0.39179, 0.21526], [0.52641, 0.50875, 0.51236], [0.53876, 0.90081, 0.67434], [0.9284, 0.58013, 0.79723], [0.42771, 0.61528, 0.79541], [0.28881, 0.70961, 0.10177], [0.40903, 0.109, 0.31379], [0.68008, 0.79404, 0.39224], [0.17348, 0.80275, 0.38965]]}, "additives_sites": "One ordered arrangement, the lowest that the learned potential PET-MAD found on relaxing candidates. It also gave the starting volume.", "run_times": ["search of arrangements with the learned potential PET-MAD (20 atoms): 94 s on 16 vCPUs (Intel Xeon).", "r²SCAN relaxation of the cell, 2 runs (20 atoms): 997 to 1,316 s each on 16 vCPUs (AMD EPYC).", "r²SCAN bands in the DFT code (20 atoms): 605 s on 16 vCPUs (AMD EPYC)."]}